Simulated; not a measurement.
{"formula": "NiH3IO6·6H2O", "space_group": "Pc", "property": "effective masses", "method": {"name": "r²SCAN+rVV10 without spin–orbit coupling or phonons, as the bare bands' conductivity masses, averaged over each edge's carriers at 300 K", "program": "The DFT code and BoltzTraP2 26.3.1"}, "notes": ["A carrier's mass is the harmonic mean over directions.", "The distance to the next band is the least at one k-point, among the states within 0.1 eV of the edge.", "A density-of-states mass is that of one band with both spins which would hold as many carriers.", "The moments are held in their order, which a real crystal may have lost at 300 K. Another order, even of nearly the same energy, can halve or double a heavy mass.", "Values are capped at 50 mₑ. A heavier mass is only rough, and the interpolation's noise can make it far too light.", "Coordinates of k are in the reciprocal axes of the conventional cell.", "The remaining notes are on the crystal's structure and ground state.", "Without a U, the gap in r²SCAN+rVV10 of a compound with moments on an open d shell can be several times too narrow.", "r²SCAN+rVV10 can choose the wrong magnetic order, or give one to a crystal that really has none."], "caution": "Some of these results are doubtful; see the notes after them.", "structure": {"cell": {"a": 5.094, "b": 9.711, "c": 10.31, "beta": 116.9}, "sites": [["Ni", "2a", -0.0101, 0.2118, -0.001], ["H", "2a", -0.0081, 0.4205, 0.831], ["H", "2a", 0.032, 0.1177, 0.2477], ["H", "2a", 0.0417, 0.3672, 0.2723], ["H", "2a", 0.0494, 0.275, 0.7724], ["H", "2a", 0.2887, 0.01, 0.4893], ["H", "2a", 0.3094, 0.4305, 0.1427], ["H", "2a", 0.4542, 0.2965, 0.2305], ["H", "2a", 0.4615, 0.3307, 0.9367], ["H", "2a", 0.4988, 0.1344, 0.7686], ["H", "2a", 0.5349, 0.3827, 0.5767], ["H", "2a", 0.5349, 0.0999, 0.0715], ["H", "2a", 0.5363, 0.1853, 0.4129], ["H", "2a", 0.6906, 0.0025, 0.8389], ["H", "2a", 0.7259, 0.4371, 0.0023], ["H", "2a", 0.9888, 0.0116, 0.6464], ["I", "2a", 0.036, 0.2835, 0.4976], ["O", "2a", 0.0801, 0.3288, 0.8599], ["O", "2a", 0.1199, 0.1738, 0.6558], ["O", "2a", 0.2356, 0.1729, 0.4266], ["O", "2a", 0.2642, 0.3395, 0.1698], ["O", "2a", 0.3232, 0.0894, 0.0095], ["O", "2a", 0.3735, 0.3986, 0.6053], ["O", "2a", 0.6861, 0.1746, 0.3756], ["O", "2a", 0.6751, 0.3382, 0.9964], ["O", "2a", 0.7026, 0.1013, 0.8236], ["O", "2a", 0.8125, 0.4016, 0.542], ["O", "2a", 0.9288, 0.086, 0.1458], ["O", "2a", 0.932, 0.3991, 0.3244]], "relaxed_in": "r²SCAN+rVV10", "starting_structure": "a calculated one from the Materials Project"}, "values": {"electron_mass_mₑ": 0.85, "electron_masses_by_direction_mₑ": {"at 4° from a": 0.62, "at 4° from the normal to the ab plane": 1.0, "along b": 1.1}, "electron_density_of_states_mass_mₑ": 0.77, "effective_density_of_conduction_states_at_300_K_per_cm3": 1.7e+19, "conduction_bottom_at": "Γ", "distance_to_the_next_conduction_band_of_its_spin_eV": 0.43, "distance_to_the_conduction_bottom_of_the_other_spin_eV": 0.01, "hole_mass_mₑ": 49, "hole_masses_by_direction_mₑ": {"along a": 17, "normal to the ab plane": "over 50", "along b": "over 50"}, "hole_density_of_states_mass_mₑ": 14, "effective_density_of_valence_states_at_300_K_per_cm3": 1.4e+21, "valence_top_at": "zone-boundary point k = (0, 0.5, 0)", "distance_to_the_next_valence_band_of_its_spin_eV": 0.0, "distance_to_the_valence_top_of_the_other_spin_eV": 0.3}, "ground_state": {"method": "r²SCAN+rVV10", "program": "dft", "energy_above_hull_meV_per_atom": 5, "magnetic_order": "ferromagnetic", "kind_of_order_is_decided_in_this_method": false}, "notes_on_the_results": {"notes": ["The valence band comes within 0.02 eV of its top at Γ too.", "Holes, whose edge lies at the zone-boundary point k = (0, 0.5, 0): 16.9 mₑ along a, 660 normal to the ab plane and 860 along b, with a harmonic mean of 48.6. Their band comes within 0.02 eV of that edge at Γ, where the gap counts as direct. Their density-of-states mass, that of one band with both spins which would hold as many carriers as all their valleys do, is 14.5 mₑ. At the edge's own wavevector, the next band of its spin lies 0.01 eV lower. Among the states within 0.1 eV of the edge, that vertical distance falls to zero. The other spin's edge lies about 0.30 eV lower.", "The gap of these bands, 2.25 eV, is well under HSE06's, 4.31, but HSE06 can overstate the gaps of such compounds, so either may be the nearer.", "The remaining notes are on the crystal's structure and ground state.", "The magnetic order is undecided, since the lowest states are too close to rank with confidence."], "on_the_method": {"known_error": "We have no test on magnets or on crystals of molecules or on bands as narrow as its holes', whose masses depend strongly on the functional, and whose real carriers often hop as small polarons."}}, "run_times": {"this_property": ["r²SCAN+rVV10 single point with band energies, 5 runs (58 atoms, 90 k-points, spin-polarised): from 2.6 min (bands at 38 k-points) to 5.1 min (bands at 320 k-points) on 16 vCPUs (Intel Xeon), summing to 19 min.", "BoltzTraP2, band interpolation and Boltzmann transport (58 atoms, 13 bands, 337 irreducible k-points): 4 s on 4 vCPUs (AMD EPYC).", "Together these used 5.2 vCPU-hours."]}}